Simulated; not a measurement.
{"formula": "BaBr2", "space_group": "Pnma", "property": "band gap under pressure", "method": {"name": "r²SCAN+rVV10, from cells of slightly less and more volume with the shape and atoms relaxed, at 0 K", "program": "dft", "known_error": "In our tests of r²SCAN on nine mostly stiff crystals without moments, the gap's dE/d ln V was on average 1.0 eV from the measured one and its dE/dP 7 meV per GPa, though a soft crystal's error per GPa can be many times that."}, "notes": ["The remaining notes are on the crystal's structure and ground state.", "The gap of a halide in r²SCAN+rVV10 is typically 25 to 35% too narrow, by our tests."], "values": {"gap_slope_with_pressure_meV_per_GPa": -77.6, "gap_slope_with_log_volume_eV": 2.38, "least_direct_gap_slope_with_log_volume_eV": 2.38, "hydrostatic_bulk_modulus_GPa": 30.6}, "measured": ["Measured: bulk modulus 38.6 GPa."], "structure": {"cell": {"a": 8.229, "b": 4.934, "c": 9.921}, "sites": [["Ba", "4c", 0.2481, 0.25, 0.1198], ["Br", "4c", 0.0295, 0.25, 0.8294], ["Br", "4c", 0.1436, 0.25, 0.4313]], "relaxed_in": "r²SCAN+rVV10", "starting_structure": "a measured one from the Crystallography Open Database"}, "ground_state": {"method": "r²SCAN+rVV10", "program": "dft", "energy_above_hull_meV_per_atom": 0, "band_gap_eV": 4.66, "magnetic_order": "none"}, "notes_on_the_results": {"notes": ["With 2% less and more volume (steps of 0.02 in ln V), and the shape and atoms relaxed, the pressure changes by +0.64 and −0.58 GPa, which is a bulk modulus of 30.6 GPa. Each 1% of volume changes a by 0.39%, b by 0.36% and c by 0.24%.", "The r²SCAN+rVV10 gap changes by −49 meV when squeezed and by +46 meV when stretched, so dE/d ln V is 2.38 eV and dE/dP is −77.6 meV per GPa.", "The gap stays direct, so the least direct gap has nearly the same slope."]}, "run_times": {"this_property": ["r²SCAN+rVV10 relaxation in a fixed cell, 8 runs (12 atoms, 108 k-points): from 8 s (2 steps) to 13 s (3 steps) on 16 vCPUs (AMD EPYC), summing to 89 s.", "r²SCAN+rVV10 single point with band energies, 3 runs (12 atoms, bands at 52 k-points): from 8 s (24 k-points) to 10 s (45 k-points) on 16 vCPUs (AMD EPYC), summing to 26 s.", "Together these used 31 vCPU-minutes."]}}